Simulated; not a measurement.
{"formula": "Ga2SbP", "space_group": "P-4m2", "property": "phonon spectrum", "method": {"name": "harmonic phonons by finite displacements in r²SCAN+rVV10", "program": "The DFT code for the forces and phonopy 4.13 for the interpolation, with our own scripts for the force constants and sums", "known_error": "In our tests of r²SCAN on insulators without moments, the highest optical frequency at Γ, without any longitudinal shift, was typically 1.3% from the measured one (91 crystals) and the entropy at 298 K 1.2% (62), with nine in ten within about 6 and 4%, but one soft polar mode was 30% too low."}, "notes": ["The force constants are from frozen waves at 7 distinct wavevectors, on a superlattice that is at least 11 Å across.", "The LO–TO splitting is from Born charges and ε∞ found by perturbation theory with r²SCAN.", "The optical frequencies at Γ are without the shift of the longitudinal modes.", "The sums over the modes are given whether or not the crystal survives to each temperature, and leave out anharmonicity and thermal expansion.", "An instability between the calculated wavevectors could be missed, as could a weak one to a uniform strain.", "The Debye temperature is that of a Debye spectrum with the same mean frequency, and can lie far from the usual one, which rests on the sound waves.", "The dispersion's lines are in the reciprocal axes of the conventional cell, and run from Γ up to the wave that doubles the primitive cell. A point with * is interpolated, which is least sure for the lowest branches, and can make a real mode imaginary. At ζ = 0 the longitudinal modes have their shift for that direction.", "The values leave out spin–orbit coupling.", "The remaining notes are on the crystal's structure and ground state.", "With spin–orbit coupling a gap in r²SCAN+rVV10 is usually too narrow, so it needn't be nearer the real one than the gap without."], "caution": "The crystal's structure or ground state is in some doubt; see the notes after the results.", "values": {"has_imaginary_modes": false, "highest_frequency_cm-1": 349, "optical_frequencies_at_gamma_cm-1": [76, 76, 216, 228, 235, 235, 321, 321, 332], "highest_longitudinal_frequency_at_gamma_cm-1": 345, "frequencies_at_zone_boundary_cm-1": {"R": [49, 56, 62, 66, 188, 212, 224, 232, 238, 322, 322, 327], "Z": [55, 55, 81, 81, 114, 153, 230, 230, 251, 320, 320, 349], "X": [59, 84, 96, 98, 151, 174, 220, 230, 232, 319, 332, 332], "M": [68, 75, 75, 86, 213, 213, 217, 230, 238, 318, 321, 321], "A": [92, 92, 96, 124, 186, 201, 201, 204, 233, 318, 327, 327]}, "dispersion_cm-1": {"(ζ, 0, 0)": {"ζ = 0": [0, 0, 0, 76, 76, 216, 228, 235, 238, 321, 332, 341], "ζ = 1/8*": [24, 30, 48, 77, 89, 210, 221, 235, 240, 321, 327, 344], "ζ = 1/4*": [43, 60, 81, 86, 112, 199, 211, 234, 239, 321, 322, 345], "ζ = 3/8*": [55, 83, 84, 100, 136, 185, 213, 233, 235, 320, 325, 340], "ζ = 1/2": [59, 84, 96, 98, 151, 174, 220, 230, 232, 319, 332, 332]}, "(ζ, ζ, 0)": {"ζ = 0": [0, 0, 0, 76, 76, 216, 228, 235, 238, 321, 332, 341], "ζ = 1/8*": [38, 47, 60, 84, 95, 206, 215, 236, 239, 314, 337, 339], "ζ = 1/4*": [65, 73, 94, 98, 137, 198, 200, 234, 237, 307, 333, 340], "ζ = 3/8*": [73, 76, 87, 90, 186, 206, 212, 231, 238, 308, 325, 333], "ζ = 1/2": [68, 75, 75, 86, 213, 213, 217, 230, 238, 318, 321, 321]}, "(0, 0, ζ)": {"ζ = 0": [0, 0, 0, 76, 76, 220, 228, 235, 235, 321, 321, 345], "ζ = 1/8*": [19, 19, 34, 77, 77, 208, 234, 234, 237, 321, 321, 345], "ζ = 1/4*": [36, 36, 67, 80, 80, 188, 233, 233, 245, 321, 321, 347], "ζ = 3/8*": [50, 50, 81, 81, 97, 167, 231, 231, 249, 320, 320, 348], "ζ = 1/2": [55, 55, 81, 81, 114, 153, 230, 230, 251, 320, 320, 349]}}, "density_of_states": {"bin_width_cm-1": 20, "percent_of_modes": [0, 1, 5, 12, 14, 4, 1, 2, 4, 7, 7, 19, 1, 0, 0, 8, 14, 3]}, "mean_frequency_cm-1": 193, "mean_frequency_by_element_cm-1": {"Ga": 171, "Sb": 141, "P": 289}, "debye_temperature_of_the_mean_frequency_K": 370, "widest_gap_cm-1": 55, "branch_groups": [{"branches": 9, "range_cm-1": [0, 251], "kinetic_energy_percent": {"Ga": 61, "Sb": 33}}, {"branches": 3, "range_cm-1": [306, 349], "kinetic_energy_percent": {"P": 82, "Ga": 17}}], "zero_point_energy_meV_per_atom": 35.9, "vibrational_free_energy_meV_per_atom": {"50 K": 35, "100 K": 31, "200 K": 14, "298 K": -15, "600 K": -143, "1000 K": -373}, "vibrational_entropy_J_per_K_mol_atoms": {"50 K": 3.8, "100 K": 10.9, "200 K": 23.1, "298 K": 31.9, "600 K": 48.5, "1000 K": 61.1}, "isochoric_heat_capacity_J_per_K_mol_atoms": {"50 K": 6.8, "100 K": 14.1, "200 K": 20.8, "298 K": 22.9, "600 K": 24.4, "1000 K": 24.7}, "isochoric_specific_heat_at_298_K_J_per_g_K": 0.313, "mean_on_site_force_constant_N_per_m": {"Ga": 146, "Sb": 182, "P": 165}, "rms_displacement_along_one_axis_at_298_K_Å": {"Ga": 0.095, "Sb": 0.089, "P": 0.087}, "rms_displacement_along_one_axis_at_0_K_Å": {"Ga": 0.044, "Sb": 0.037, "P": 0.049}, "rms_displacement_by_axis_at_298_K_Å": {"Ga": {"c": 0.094, "perpendicular to c": 0.096}, "Sb": {"c": 0.085, "perpendicular to c": 0.091}, "P": {"c": 0.088, "perpendicular to c": 0.087}}}, "structure": {"cell": {"a": 4.075, "c": 5.787}, "sites": [["Ga", "2g", 0, 0.5, 0.2761], ["Sb", "1a", 0, 0, 0], ["P", "1c", 0.5, 0.5, 0.5]], "relaxed_in": "r²SCAN+rVV10", "starting_structure": "a calculated one from the Open Quantum Materials Database"}, "ground_state": {"method": "r²SCAN+rVV10", "program": "dft", "energy_above_hull_meV_per_atom": 77, "magnetic_order": "none"}, "notes_on_the_results": {"notes": ["The zone's boundary is listed only where a wave doubles the cell. The softest mode there has 65% of its kinetic energy on Sb and 35% on Ga, and moves the atoms mostly perpendicular to c.", "The remaining notes are on the crystal's structure and ground state.", "In r²SCAN+rVV10, a gap as narrow as this crystal's is often half the real one, or less."]}, "run_times": {"this_property": ["r²SCAN+rVV10 single point (4 atoms, 576 k-points): 14 s on 4 vCPUs (AMD EPYC).", "r²SCAN+rVV10 single point, 27 runs: from 7 s (4 atoms, 576 k-points) to 27 s (16 atoms, 144 k-points) on 16 vCPUs (AMD EPYC), summing to 6.6 min.", "r²SCAN DFPT permittivity and Born charges with their ground state (4 atoms, 392 k-points, further k-points of its own for the field's response): 72 s on 4 vCPUs (AMD EPYC).", "phonopy, phonon spectrum and thermal properties from given force constants (4 atoms): 3 s on 4 vCPUs (AMD EPYC).", "phonopy, phonon density of states from given force constants (4 atoms): 3 s on 4 vCPUs (AMD EPYC).", "phonopy, phonon dispersion from given force constants (4 atoms): 2 s on 4 vCPUs (AMD EPYC).", "Together these used 1.9 vCPU-hours."]}}